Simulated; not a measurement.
{"formula": "Sc3Pd2Ga3", "space_group": "P-62m", "property": "orbital make-up of the electronic states", "method": {"name": "r²SCAN, with Löwdin's projections of the states", "program": "our DFT code", "known_error": "In our tests on 61 crystals, our DFT code and VASP agreed within 0.05 eV on a centre and 1 point on a share nine times in ten, but another choice of orbitals often changes a share by 10 to 60% of itself, and typically moves a centre by 0.1 eV, or by 0.3 for an early metal's d and 0.7 for a metal's p."}, "notes": ["Our DFT code projects the states on free atoms' orbitals, made orthogonal by Löwdin's method, and our own script averages over energy, so counts and shares are approximate.", "A shell's centre is the mean energy of the middle 80% of its filled states, over all its element's atoms, and its marks are the means around their 10% and 90% points. Its count includes its share of the bonds, so a formally empty shell has one too.", "Energies are from the Fermi level, and states are counted down to −12 eV, or −17 for Sc 3d, Ga 4s and Ga 4p. A shell may have gaps between its marks, so its centre is a mean and needn't be a level. Weight in a distant band can pull a mark far out, and the centre too.", "Densities of states are of both spins, and are converged to about 5%, except beside narrow peaks and in dips. Those at the Fermi level are averaged over about 0.1 eV, so beside a steep edge they take in its tail.", "The rest of the states lies in shells that aren't named, such as most elements' outer s, or in no orbital, as between the atoms. Most metals' empty p shells aren't projected on, so their neighbours' counts and shares take in part of that weight.", "The d shell of Sc is wide enough to take in part of the neighbours' states, so its weight in the filled states and at the Fermi level can be too high."], "structure": {"cell": {"a": 7.026, "c": 3.381}, "sites": [["Sc", "3f", 0.404, 0, 0], ["Pd", "2d", "1/3", "2/3", 0.5], ["Ga", "3g", 0.7678, 0, 0.5]], "relaxed_in": "r²SCAN", "starting_structure": "a calculated one from the Alexandria database"}, "values": {"filled_shells": {"Sc 3d": {"electrons_per_atom": 1.8, "centre_eV": -2.23, "lower_mark_eV": -5.4, "upper_mark_eV": -0.2}, "Pd 4d": {"electrons_per_atom": 9.2, "centre_eV": -3.92, "lower_mark_eV": -4.7, "upper_mark_eV": -2.7}, "Ga 4s": {"electrons_per_atom": 1.2, "centre_eV": -6.3, "lower_mark_eV": -8.7, "upper_mark_eV": -2.2}, "Ga 4p": {"electrons_per_atom": 2.4, "centre_eV": -2.62, "lower_mark_eV": -6.4, "upper_mark_eV": -0.5}}, "states_at_the_fermi_level_per_eV_per_atom": 0.56, "mean_states_per_eV_per_atom_in_ranges_from_the_fermi_level": {"−1.5 to 0 eV": 0.54, "−0.3 to 0 eV": 0.58, "0 to 0.3 eV": 0.61, "0 to 1.5 eV": 0.56}, "shares_at_the_fermi_level_percent": {"Sc 3d": 52, "Ga 4p": 28, "Pd 4d": 6, "Ga 4s": 3, "the rest": 12}, "states_at_the_fermi_level_per_eV_per_atom_of_its_element": {"Sc 3d": 0.77, "Pd 4d": 0.13, "Ga 4s": 0.042, "Ga 4p": 0.42}}, "ground_state": {"method": "r²SCAN", "program": "our DFT code", "energy_above_hull_meV_per_atom": 77, "magnetic_order": "none"}, "notes_on_the_results": {"notes": ["Within 1.5 eV of the Fermi level the density of states, per eV and atom and averaged over about 0.1 eV, is highest (0.71) at +1.40 eV. Within 1.5 eV of the Fermi level it is lowest (0.35) at −0.55 eV."]}, "run_times": {"this_property": ["Our DFT code, r²SCAN single point with density of states (8 atoms, 396 k-points, 2,299-point k-mesh for the density of states): 79 s on 4 vCPUs (AMD EPYC)."]}}